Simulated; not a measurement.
{"formula": "GeSbF5", "space_group": "P1", "property": "a calculation that gave no result", "of": {"calculation": "a switching path"}, "method": {"name": "a switching path, for the crystal as relaxed in r²SCAN+rVV10", "program": "The DFT code for the ground state"}, "notes": ["The remaining notes are on the crystal's structure and ground state.", "The gap of a halide in r²SCAN+rVV10 is typically 25 to 35% too narrow, by our tests.", "With spin–orbit coupling a gap in r²SCAN+rVV10 is usually too narrow, so it needn't be nearer the real one than the gap without."], "caution": "The crystal's structure or ground state is in some doubt; see the notes after the results.", "structure": {"cell": {"a": 6.023, "b": 7.17, "c": 6.193, "alpha": 108.65, "beta": 95.47, "gamma": 114.74}, "sites": [["Ge", "1a", 0, 0, 0], ["Ge", "1a", 0.4404, 0.9417, 0.5485], ["Sb", "1a", 0.1802, 0.4368, 0.7548], ["Sb", "1a", 0.7216, 0.5239, 0.2638], ["F", "1a", 0.0807, 0.7967, 0.8109], ["F", "1a", 0.0995, 0.7778, 0.3207], ["F", "1a", 0.2881, 0.2669, 0.5216], ["F", "1a", 0.3529, 0.2298, 0.067], ["F", "1a", 0.3788, 0.6653, 0.6039], ["F", "1a", 0.5446, 0.8236, 0.2991], ["F", "1a", 0.6603, 0.5635, -0.0304], ["F", "1a", 0.8514, 0.3367, 0.0856], ["F", "1a", 0.875, 0.3357, 0.5156], ["F", "1a", 0.953, 0.0806, 0.7327]], "relaxed_in": "r²SCAN+rVV10", "starting_structure": "a calculated one from the Alexandria database"}, "ground_state": {"method": "r²SCAN+rVV10", "program": "dft", "energy_above_hull_meV_per_atom": 35, "magnetic_order": "none"}, "notes_on_the_results": {"notes": ["The polarisation would be the change from a reference, a non-polar structure halfway to the reversed crystal, and each near one that DFT was given couldn't be relaxed, or changed too far as it relaxed. The search went on to far references, which take a large shear, or a shift of over 1.2 Å for some atom or 0.56 Å as a root mean square, but any that DFT was given couldn't be relaxed, or changed too far as it relaxed. Of six far references that were found, DFT was given only the one that a learned potential, PET-OMat, chose after relaxing each itself. No value here is the potential's.", "The remaining notes are on the crystal's structure and ground state.", "The crystal's relaxation moved far from the starting structure."]}, "run_times": {"this_calculation": ["r²SCAN+rVV10 relaxation, 6 runs (14 atoms): from 8 s (48 k-points, 2 steps) to 39 s (48 k-points, 23 steps) on 16 vCPUs, summing to 1.8 min.", "The learned potential PET-OMat, screening of polarisation-switching paths (14 atoms, 6 paths): 34 s on 4 vCPUs (AMD EPYC).", "Together these used 31 vCPU-minutes."]}}